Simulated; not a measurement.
{"formula": "Ba4BiO6", "space_group": "R-3c", "property": "surface energy and work function", "of": {"face": "(1 0 -1 1)", "terminations": ["O, with 2 Ba at 0.30 Å beneath it as cut", "Ba, with O at 0.26 Å beneath it as cut"]}, "method": {"name": "r²SCAN on a slab", "program": "dft"}, "notes": ["The cut breaks 21.4 Ba–O (2.67 to 3.08 Å) and 1.8 Bi–O (2.29 Å) bonds per nm², for the two new faces together.", "The slab's two sides differ, so its energy and stress are their means, and any pair of numbers is in the order of the terminations.", "The slab is bare and stoichiometric. A learned potential (PET-OMat) chose its cut and starting positions, from which r²SCAN relaxed it, with its middle held.", "The values leave out spin–orbit coupling.", "The remaining notes are on the crystal's structure and ground state.", "Without a U, r²SCAN can turn an insulating oxide or halide with moments into a metal.", "r²SCAN can give a metal moments that are too large, or that the real one lacks, and can choose the wrong order."], "caution": "Some of these results are doubtful; see the notes after them.", "structure": {"cell": {"a": 10.596, "c": 12.969}, "sites": [["Ba", "6a", 0, 0, 0.25], ["Ba", "18e", 0.3596, 0, 0.25], ["Bi", "6b", 0, 0, 0], ["O", "36f", 0.0271, 0.1874, 0.3974]], "relaxed_in": "r²SCAN", "starting_structure": "a calculated one from the Alexandria database", "slab": {"atoms": 44, "thickness_A": 15.0, "surface_cell": {"a": 7.49, "b": 7.49, "gamma": 90.0}}}, "values": {"mean_surface_energy_J_per_m2": null, "work_function_eV": null}, "ground_state": {"method": "r²SCAN", "program": "dft", "energy_above_hull_meV_per_atom": 36, "magnetic_order": "ferromagnetic", "kind_of_order_is_decided_in_this_method": false}, "notes_on_the_results": {"notes": ["More than 3.5 Å below the face, neighbouring atoms move 0.6 Å against each other as the slab relaxes, so it may no longer be a piece of this crystal. So its figures are unreliable, and none is given as a value.", "The remaining notes are on the crystal's structure and ground state.", "The magnetic order is undecided, since no order with opposed spins was tried.", "The ground state's Fermi level lies about 0.7 eV above a gap of about 0.8 eV, with 2 electrons between them for every 22 atoms, and about 0.6 eV below a gap of about 1.3 eV, with 2 holes between them for every 22 atoms.", "By the formula's charges, its Bi has a partly filled s shell, so in the real crystal those ions may split into two valences, and have no moments. In our tests the lowest forms of BaBiO₃, SrBiO₃ and BiO₂ had two Bi sites and no moments."], "on_the_method": {"known_error": "None applies, since it gives no value."}}, "run_times": {"this_property": ["The learned potential PET-OMat, first guess at the structure, which DFT may not use (22 atoms): 9 s on 4 vCPUs (AMD EPYC).", "The learned potential PET-OMat, screening and relaxations of candidate slabs, 5 runs: from 60 s (at most 96 atoms, 1 face) to 7.5 min (at most 96 atoms, 10 faces) on 16 vCPUs, summing to 15 min.", "r²SCAN relaxation in a fixed cell, 9 runs (spin-polarised, cell with vacuum): from 3.7 min (44 atoms, 20 k-points, 7 steps) to 16 min (88 atoms, 15 k-points, 13 steps) on 16 vCPUs (AMD EPYC), summing to 60 min.", "r²SCAN single point, 13 runs: from 48 s (22 atoms, 576 k-points) to 10 min (88 atoms, 32 k-points, spin-polarised, cell with vacuum) on 16 vCPUs (AMD EPYC), summing to 52 min.", "r²SCAN single point with band energies, 3 runs (cell with vacuum): from 2.3 min (44 atoms, 48 k-points, bands at 17 k-points) to 8.8 min (88 atoms, 32 k-points, bands at 17 k-points, spin-polarised) on 16 vCPUs (AMD EPYC), summing to 17 min.", "Together these used 38 vCPU-hours.", "These runs were for 6 cuts of its faces together."]}}